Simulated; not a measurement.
{"formula": "C6H4F2", "space_group": "P2_1/c", "property": "effective masses", "method": {"name": "r²SCAN+rVV10 without spin–orbit coupling or phonons, as the bare bands' conductivity masses, averaged over each edge's carriers at 300 K", "program": "The DFT code and BoltzTraP2 26.3.1"}, "notes": ["A carrier's mass is the harmonic mean over directions.", "The distance to the next band is the least at one k-point, among the states within 0.1 eV of the edge.", "Coordinates of k are in the reciprocal axes of the conventional cell.", "The remaining notes are on the crystal's structure and ground state.", "In a crystal of molecules, the gap in r²SCAN+rVV10 was typically 35 to 45% narrower than by G₀W₀ in our tests."], "values": {"electron_mass_mₑ": 5.8, "electron_masses_by_direction_mₑ": {"along b": 3.1, "at 3° from [10−1]": 8.7, "at 21° from the normal to the bc plane": 13}, "electron_density_of_states_mass_mₑ": 7.8, "effective_density_of_conduction_states_at_300_K_per_cm3": 5.5e+20, "conduction_bottom_at": "near k = (0.5, 0.42, 0)", "distance_to_the_next_conduction_band_eV": 0.0, "hole_mass_mₑ": 6.1, "hole_masses_by_direction_mₑ": {"at 13° from the normal to the ab plane": 3.6, "at 13° from a": 8.7, "along b": 10}, "hole_density_of_states_mass_mₑ": 13, "effective_density_of_valence_states_at_300_K_per_cm3": 1.2e+21, "valence_top_at": "near k = (0.12, 0.19, 0.3)", "distance_to_the_next_valence_band_eV": 0.0}, "structure": {"cell": {"a": 7.273, "b": 5.77, "c": 12.164, "beta": 112.54}, "sites": [["C", "4e", 0.1582, 0.1676, 0.1683], ["C", "4e", 0.1708, 0.1932, 0.2849], ["C", "4e", 0.2304, 0.5314, 0.6341], ["C", "4e", 0.2552, 0.017, 0.3651], ["C", "4e", 0.316, 0.7081, 0.7157], ["C", "4e", 0.3267, 0.682, 0.831], ["H", "4e", 0.0926, 0.1954, 0.6044], ["H", "4e", 0.116, 0.1538, 0.8141], ["H", "4e", 0.2231, 0.549, 0.5439], ["H", "4e", 0.3742, 0.6358, 0.1915], ["F", "4e", 0.2661, 0.0323, 0.4779], ["F", "4e", 0.4036, 0.6508, 0.4123]], "relaxed_in": "r²SCAN+rVV10", "starting_structure": "a measured one from the Crystallography Open Database"}, "ground_state": {"method": "r²SCAN+rVV10", "program": "dft", "energy_above_hull_meV_per_atom": 263, "magnetic_order": "none"}, "notes_on_the_results": {"notes": ["The remaining notes are on the crystal's structure and ground state.", "Its volume ends 7% smaller than in the measured structure from which it began. The calculation leaves out thermal and zero-point expansion.", "Another structure of this formula, in space group C2/c, made of separate C₆H₄F₂ molecules whose atoms are bonded differently, lies 11 meV per atom below the crystal."], "on_the_method": {"known_error": "We have no test on crystals of molecules or on bands as narrow as its electrons' and holes', whose masses depend strongly on the functional, and whose real carriers often hop as small polarons."}}, "run_times": {"this_property": ["r²SCAN+rVV10 single point with band energies, 7 runs (48 atoms, 24 k-points): from 7 s (bands at 39 k-points) to 48 s (bands at 320 k-points) on 16 vCPUs, summing to 2.9 min.", "BoltzTraP2, band interpolation and Boltzmann transport (48 atoms, 12 bands, 597 irreducible k-points): 19 s on 4 vCPUs (AMD EPYC).", "Together these used 48 vCPU-minutes."]}}